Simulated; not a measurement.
{"formula": "CaCu2Si", "space_group": "R3m", "property": "orbital make-up of the electronic states", "method": {"name": "r²SCAN, with Löwdin's projections of the states", "program": "our DFT code", "known_error": "In our tests on 61 crystals, our DFT code and VASP agreed within 0.05 eV on a centre and 1 point on a share nine times in ten, but another choice of orbitals often changes a share by 10 to 60% of itself, and typically moves a centre by 0.1 eV, or by 0.3 for an early metal's d and 0.7 for a metal's p."}, "notes": ["Our DFT code projects the states on free atoms' orbitals, made orthogonal by Löwdin's method, and our own script averages over energy, so counts and shares are approximate.", "A shell's centre is the mean energy of the middle 80% of its filled states, over all its element's atoms, and its marks are the means around their 10% and 90% points. Its count includes its share of the bonds, so a formally empty shell has one too.", "Energies are from the Fermi level, and states are counted down to −12 eV, or −17 for Si 3p. A shell may have gaps between its marks, so its centre is a mean and needn't be a level. Weight in a distant band can pull a mark far out, and the centre too.", "Densities of states are of both spins, and are converged to about 5%, except beside narrow peaks and in dips. Those at the Fermi level are averaged over about 0.1 eV, so beside a steep edge they take in its tail.", "The rest of the states lies in shells that aren't named, such as most elements' outer s, or in no orbital, as between the atoms. Most metals' empty p shells aren't projected on, so their neighbours' counts and shares take in part of that weight.", "The empty d shell of Ca is projected on for the shares, and not for the counts.", "The d shell of Ca is wide enough to take in part of the neighbours' states, so its weight at the Fermi level can be too high."], "values": {"filled_shells": {"Cu 3d": {"electrons_per_atom": 9.8, "centre_eV": -3.62, "lower_mark_eV": -4.8, "upper_mark_eV": -2.5}, "Si 3p": {"electrons_per_atom": 3.9, "centre_eV": -3.29, "lower_mark_eV": -6.1, "upper_mark_eV": -0.9}}, "states_at_the_fermi_level_per_eV_per_atom": 0.42, "mean_states_per_eV_per_atom_in_ranges_from_the_fermi_level": {"−1.5 to 0 eV": 0.37, "−0.3 to 0 eV": 0.32, "0 to 0.3 eV": 0.63, "0 to 1.5 eV": 0.46}, "shares_at_the_fermi_level_percent": {"Ca 3d": 34, "Si 3p": 20, "Cu 3d": 11, "the rest": 35}, "states_at_the_fermi_level_per_eV_per_atom_of_its_element": {"Ca 3d": 0.58, "Cu 3d": 0.09, "Si 3p": 0.34}}, "structure": {"cell": {"a": 4.082, "c": 15.237}, "sites": [["Ca", "3a", 0, 0, 0], ["Cu", "3a", 0, 0, 0.1906], ["Cu", "3a", 0, 0, 0.487], ["Si", "3a", 0, 0, 0.8045]], "relaxed_in": "r²SCAN", "starting_structure": "a calculated one from the Alexandria database"}, "ground_state": {"method": "r²SCAN", "program": "our DFT code", "energy_above_hull_meV_per_atom": 53, "magnetic_order": "none"}, "notes_on_the_results": {"notes": ["Within 1.5 eV of the Fermi level the density of states, per eV and atom and averaged over about 0.1 eV, is highest (0.75) at +0.30 eV. It stays above half of that from −0.08 to +0.53 eV. Within 1.5 eV of the Fermi level it is lowest (0.20) at −0.60 eV.", "The remaining notes are on the crystal's structure and ground state.", "The crystal lies 53 meV per atom above another structure of this formula, one from Alexandria in space group P6_3/mmc."]}, "run_times": {"this_property": ["Our DFT code, r²SCAN single point with density of states, 2 runs (4 atoms, 10×10×10 k-mesh, 19×19×19 k-mesh for the density of states): 86 s to 1.8 min each on 4 vCPUs (Intel Xeon).", "Of these, the runs added for the analysis of the shells (methods run: r²SCAN) used 5.7 vCPU-minutes.", "Of these, the runs added for the analysis of the Fermi level (methods run: r²SCAN) used 7.3 vCPU-minutes.", "A calculation may also rest on runs that weren't added for it."]}}